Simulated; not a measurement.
{"formula": "Pd4PtIn5", "space_group": "P4/mmm", "property": "electric field gradients and quadrupole couplings", "method": {"name": "r²SCAN", "program": "our DFT code", "known_error": "These runs use's own PAW data, which differ from the ground state's."}, "notes": ["The gradients are for atoms at rest. Vzz is the tensor's principal value of largest size. A coupling is the size of eQVzz/h, for the isotope's tabulated quadrupole moment Q (Stone, IAEA, INDC(NDS)-0833, 2021). A site's number counts its element's sites in the structure's order.", "Spin–orbit coupling is left out, which can move the gradients at and beside Pt and In. In our tests it moved some heavy elements' by next to nothing, and Bi's in Bi₂Se₃ by over half.", "We haven't compared a gradient at Pt with measurement, so the known error doesn't cover it."], "caution": "Some of these results are doubtful; see the notes after them.", "values": {"sites": {"Pd1": {"Vzz_1e21_V_per_m2": null}, "Pd2": {"Vzz_1e21_V_per_m2": -0.23, "asymmetry": 0.0, "isotope": "105Pd", "quadrupole_coupling_size_MHz": 3.65, "highest_NQR_line_MHz": 1.09}, "Pt": {"Vzz_1e21_V_per_m2": -0.55, "asymmetry": 0.0, "Vzz_axis": "along c"}, "In1": {"Vzz_1e21_V_per_m2": null}, "In2": {"Vzz_1e21_V_per_m2": -0.28, "asymmetry": 0.0, "isotope": "115In", "quadrupole_coupling_size_MHz": 5.14, "highest_NQR_line_MHz": 0.856}, "In3": {"Vzz_1e21_V_per_m2": null}}}, "structure": {"cell": {"a": 3.275, "c": 16.304}, "sites": [["Pd", "2g", 0, 0, 0.2008], ["Pd", "2g", 0, 0, 0.4001], ["Pt", "1a", 0, 0, 0], ["In", "1d", 0.5, 0.5, 0.5], ["In", "2h", 0.5, 0.5, 0.1004], ["In", "2h", 0.5, 0.5, 0.3007]], "relaxed_in": "r²SCAN", "starting_structure": "a calculated one from the Alexandria database"}, "ground_state": {"method": "r²SCAN", "program": "our DFT code", "energy_above_hull_meV_per_atom": 43, "magnetic_order": "none"}, "notes_on_the_results": {"notes": ["In 10²¹ V/m², Vzz comes out as −0.22 (asymmetry 0.00) at Pd1, −0.1 (asymmetry 0.00) at In1 and +0.17 (asymmetry 0.00) at In3. That isn't given as a value, since it changes much with the k-points.", "At Pt, a coarser mesh of k-points changes the gradient by 22%.", "By Löwdin's projections in our DFT code, Pt's d orbitals hold 9.18 electrons, and dxy + dx²−y² − (dxz + dyz)/2 − dz² is +0.01, with z along the axis of Vzz. These counts move charge from anions to cations, so they compare only between sites with like neighbours, and to about 0.03 electron. A positive imbalance makes Vzz more positive, but uneven p orbitals, which aren't counted, often outweigh it.", "The gradient at Pd2 and Pt is what is left of large parts that cancel. In our repeats of gradients over 0.3 × 10²¹ V/m² that passed our other checks, our DFT code's and VASP's sizes differed by over a quarter at 3 of 36 sites of Pd.", "At Pd2 and In2, a coarser mesh of k-points may change the gradient by up to a quarter, or by 0.04 × 10²¹ V/m² where it is small."]}, "run_times": {"this_property": ["Our DFT code, r²SCAN single point with electric field gradients (10 atoms, 2,352 k-points): 1.7 min on 4 vCPUs (Intel Xeon).", "Our DFT code, r²SCAN single point with electric field gradients on a coarser k-mesh as a check (10 atoms, 1,176 k-points): 39 s on 4 vCPUs (Intel Xeon).", "Our DFT code, r²SCAN single point (10 atoms, 484 k-points): 24 s on 4 vCPUs (AMD EPYC).", "Together these used 11 vCPU-minutes."]}}